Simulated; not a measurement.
{"formula": "InGa7As8", "space_group": "F-43m", "property": "surface energy and band edges", "of": {"face": "(1 1 1)", "terminations": ["3 As, with As at 0.10 Å beneath it as cut", "InGa3, with 4 As at 0.85 Å beneath it as cut"]}, "method": {"name": "r²SCAN on a slab", "program": "dft"}, "notes": ["The cut breaks 5.3 Ga–As (2.48 Å) and 1.8 In–As (2.57 Å) bonds per nm², for the two new faces together.", "The slab's two sides differ, so its energy and stress are their means, and any pair of numbers is in the order of the terminations.", "The slab is bare and stoichiometric. A learned potential (PET-OMat) chose its cut."], "caution": "Some of these results are doubtful; see the notes after them.", "structure": {"cell": {"a": 11.448}, "sites": [["In", "4a", 0, 0, 0], ["Ga", "4b", 0.5, 0.5, 0.5], ["Ga", "24g", 0.0001, 0.25, 0.25], ["As", "16e", 0.1298, 0.1298, 0.1298], ["As", "16e", 0.625, 0.625, 0.625]], "relaxed_in": "r²SCAN", "starting_structure": "an ordered model of a disordered alloy, made by putting other elements into a structure from the Materials Project or the Crystallography Open Database and relaxing it with the learned potential PET-OMat", "slab": {"atoms": 48, "thickness_A": 19.8, "surface_cell": {"a": 8.09, "b": 8.09, "gamma": 120.0}}}, "values": {"mean_surface_energy_J_per_m2": null, "ionisation_energy_eV": null, "electron_affinity_eV": null}, "ground_state": {"method": "r²SCAN", "program": "dft", "energy_above_hull_meV_per_atom": 14, "magnetic_order": "none"}, "notes_on_the_results": {"notes": ["As cut, the slab seems to have an electric field inside, from a polar cut or from charge that passes between its sides, and it wasn't relaxed. Another termination of this face needn't have one. Such a field tilts a slab's levels, and makes its energy depend on its thickness. So its figures are unreliable, and none is given as a value.", "The remaining notes are on the crystal's structure and ground state.", "At its size, the gap in r²SCAN is typically 20 to 40% too narrow, by our tests, and can be under half the real one."], "on_the_method": {"known_error": "None applies, since it gives no value."}}, "run_times": {"this_property": ["The learned potential PET-OMat, first guess at the structure, which DFT may not use (16 atoms): 10 s on 4 vCPUs (AMD EPYC).", "The learned potential PET-OMat, screening and relaxations of candidate slabs, 4 runs (at most 128 atoms): from 40 s (1 face) to 3.7 min (7 faces) on 16 vCPUs, summing to 8.0 min.", "r²SCAN single point, 14 runs: from 21 s (32 atoms, 16 k-points, cell with vacuum) to 11 min (160 atoms, 16 k-points, cell with vacuum) on 16 vCPUs (AMD EPYC), summing to 35 min.", "r²SCAN single point, 7 runs: from 29 s (32 atoms, 4 k-points, cell with vacuum) to 3.1 min (16 atoms, 490 k-points) on 4 vCPUs (AMD EPYC), summing to 8.4 min.", "r²SCAN relaxation in a fixed cell, 4 runs (cell with vacuum): from 17 s (32 atoms, 9 k-points, 4 steps) to 1.9 min (80 atoms, 6 k-points, 5 steps) on 16 vCPUs (AMD EPYC), summing to 3.6 min.", "r²SCAN single point with band energies, 2 runs (cell with vacuum): 44 s (48 atoms, 16 k-points, bands at 11 k-points) and 3.8 min (80 atoms, 12 k-points, bands at 14 k-points) on 16 vCPUs (AMD EPYC).", "r²SCAN single point with band energies (16 atoms, 4×4×4 k-mesh, bands at 1 k-point): 16 s on 4 vCPUs (AMD EPYC).", "HSE06 single point (16 atoms, 4×4×4 k-mesh): 41 s on 16 vCPUs (AMD EPYC).", "HSE06 single point, 2 runs (4 k-points, cell with vacuum): 7.5 min (32 atoms) and 37 min (48 atoms) on 16 vCPUs (AMD EPYC).", "Together these used 26 vCPU-hours.", "These runs were for 5 cuts of its faces together."]}}